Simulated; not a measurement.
{"formula": "C40H32N2O4", "space_group": "P-1", "property": "electric field gradients and quadrupole couplings", "method": {"name": "r²SCAN+rVV10", "program": "dft", "known_error": "In our tests on 74 crystals, 83 quadrupole couplings of various elements lay typically 10% from the measured ones, and within 25% four times in five, though small ones can be far off."}, "notes": ["The gradients are for atoms at rest. Vzz is the tensor's principal value of largest size. A coupling is the size of eQVzz/h, for the isotope's tabulated quadrupole moment Q (Stone, IAEA, INDC(NDS)-0833, 2021). A site's number counts its element's sites in the structure's order.", "Our tests had no ²H, and no ¹⁴N in a molecule. Where water or a CH₃, NH₃ or NH₄ group turns, a measured coupling is an average, and can be far smaller.", "The remaining notes are on the crystal's structure and ground state.", "In a crystal of molecules, the gap in r²SCAN+rVV10 was typically 35 to 45% narrower than by G₀W₀ in our tests."], "caution": "Some of these results are doubtful; see the notes after them.", "values": {"sites": {"C1": {"Vzz_1e21_V_per_m2": 3.03, "asymmetry": 0.14}, "C2": {"Vzz_1e21_V_per_m2": 3.69, "asymmetry": 0.37}, "C3": {"Vzz_1e21_V_per_m2": 2.51, "asymmetry": 0.88}, "C4": {"Vzz_1e21_V_per_m2": 2.83, "asymmetry": 0.08}, "C5": {"Vzz_1e21_V_per_m2": -1.5, "asymmetry": 0.76}, "C6": {"Vzz_1e21_V_per_m2": 3.14, "asymmetry": 0.03}, "C7": {"Vzz_1e21_V_per_m2": 2.18, "asymmetry": 0.98}, "C8": {"Vzz_1e21_V_per_m2": 2.61, "asymmetry": 0.59}, "C9": {"Vzz_1e21_V_per_m2": 2.47, "asymmetry": 0.86}, "C10": {"Vzz_1e21_V_per_m2": 3.15, "asymmetry": 0.06}, "C11": {"Vzz_1e21_V_per_m2": 3.21, "asymmetry": 0.03}, "C12": {"Vzz_1e21_V_per_m2": 2.43, "asymmetry": 0.61}, "C13": {"Vzz_1e21_V_per_m2": 3.12, "asymmetry": 0.08}, "C14": {"Vzz_1e21_V_per_m2": 2.68, "asymmetry": 0.25}, "C15": {"Vzz_1e21_V_per_m2": 2.73, "asymmetry": 0.15}, "C16": {"Vzz_1e21_V_per_m2": 2.99, "asymmetry": 0.09}, "C17": {"Vzz_1e21_V_per_m2": -2.32, "asymmetry": 0.08}, "C18": {"Vzz_1e21_V_per_m2": 2.32, "asymmetry": 0.81}, "C19": {"Vzz_1e21_V_per_m2": -1.48, "asymmetry": 0.29}, "C20": {"Vzz_1e21_V_per_m2": 2.94, "asymmetry": 0.18}, "H1": {"Vzz_1e21_V_per_m2": 2.84, "asymmetry": 0.05, "isotope": "2H", "quadrupole_coupling_size_MHz": 0.196, "highest_NQR_line_MHz": 0.149}, "H2": {"Vzz_1e21_V_per_m2": 2.7, "asymmetry": 0.05, "isotope": "2H", "quadrupole_coupling_size_MHz": 0.186, "highest_NQR_line_MHz": 0.142}, "H3": {"Vzz_1e21_V_per_m2": 2.9, "asymmetry": 0.06, "isotope": "2H", "quadrupole_coupling_size_MHz": 0.201, "highest_NQR_line_MHz": 0.153}, "H4": {"Vzz_1e21_V_per_m2": 3.35, "asymmetry": 0.17, "isotope": "2H", "quadrupole_coupling_size_MHz": 0.232, "highest_NQR_line_MHz": 0.184}, "H5": {"Vzz_1e21_V_per_m2": 2.86, "asymmetry": 0.06, "isotope": "2H", "quadrupole_coupling_size_MHz": 0.198, "highest_NQR_line_MHz": 0.151}, "H6": {"Vzz_1e21_V_per_m2": 3.0, "asymmetry": 0.18, "isotope": "2H", "quadrupole_coupling_size_MHz": 0.207, "highest_NQR_line_MHz": 0.165}, "H7": {"Vzz_1e21_V_per_m2": 2.67, "asymmetry": 0.01, "isotope": "2H", "quadrupole_coupling_size_MHz": 0.184, "highest_NQR_line_MHz": 0.138}, "H8": {"Vzz_1e21_V_per_m2": 2.88, "asymmetry": 0.07, "isotope": "2H", "quadrupole_coupling_size_MHz": 0.199, "highest_NQR_line_MHz": 0.153}, "H9": {"Vzz_1e21_V_per_m2": 2.87, "asymmetry": 0.06, "isotope": "2H", "quadrupole_coupling_size_MHz": 0.198, "highest_NQR_line_MHz": 0.152}, "H10": {"Vzz_1e21_V_per_m2": 2.86, "asymmetry": 0.06, "isotope": "2H", "quadrupole_coupling_size_MHz": 0.197, "highest_NQR_line_MHz": 0.151}, "H11": {"Vzz_1e21_V_per_m2": 2.89, "asymmetry": 0.06, "isotope": "2H", "quadrupole_coupling_size_MHz": 0.2, "highest_NQR_line_MHz": 0.153}, "H12": {"Vzz_1e21_V_per_m2": 2.8, "asymmetry": 0.05, "isotope": "2H", "quadrupole_coupling_size_MHz": 0.194, "highest_NQR_line_MHz": 0.148}, "H13": {"Vzz_1e21_V_per_m2": 2.87, "asymmetry": 0.06, "isotope": "2H", "quadrupole_coupling_size_MHz": 0.198, "highest_NQR_line_MHz": 0.151}, "H14": {"Vzz_1e21_V_per_m2": 2.87, "asymmetry": 0.06, "isotope": "2H", "quadrupole_coupling_size_MHz": 0.198, "highest_NQR_line_MHz": 0.152}, "H15": {"Vzz_1e21_V_per_m2": 2.9, "asymmetry": 0.06, "isotope": "2H", "quadrupole_coupling_size_MHz": 0.201, "highest_NQR_line_MHz": 0.153}, "H16": {"Vzz_1e21_V_per_m2": 2.86, "asymmetry": 0.07, "isotope": "2H", "quadrupole_coupling_size_MHz": 0.197, "highest_NQR_line_MHz": 0.152}, "O1": {"Vzz_1e21_V_per_m2": -13.6, "asymmetry": 0.54, "isotope": "17O", "quadrupole_coupling_size_MHz": 8.4, "highest_NQR_line_MHz": 2.4}, "O2": {"Vzz_1e21_V_per_m2": 17.0, "asymmetry": 0.94, "isotope": "17O", "quadrupole_coupling_size_MHz": 10.5, "highest_NQR_line_MHz": 2.81}, "N": {"Vzz_1e21_V_per_m2": -8.18, "asymmetry": 0.21, "Vzz_axis": "at 88° to the line to its nearest atom, an H", "isotope": "14N", "quadrupole_coupling_size_MHz": 4.04, "highest_NQR_line_MHz": 3.24}}}, "structure": {"cell": {"a": 7.435, "b": 7.573, "c": 13.365, "alpha": 89.36, "beta": 77.21, "gamma": 87.23}, "sites": [["C", "2i", -0.0001, 0.3678, 0.3766], ["C", "2i", 0.0377, 0.7336, 0.0506], ["C", "2i", 0.0932, 0.5707, 0.891], ["C", "2i", 0.0549, 0.199, 0.3374], ["C", "2i", 0.0815, 0.5537, 0.0948], ["C", "2i", 0.1266, 0.4991, 0.3661], ["C", "2i", 0.2547, 0.4755, 0.9239], ["C", "2i", 0.2377, 0.1628, 0.2877], ["C", "2i", 0.2496, 0.4702, 0.0239], ["C", "2i", 0.2778, 0.2209, 0.6551], ["C", "2i", 0.3093, 0.463, 0.3152], ["C", "2i", 0.305, 0.9753, 0.2507], ["C", "2i", 0.3577, 0.2563, 0.5532], ["C", "2i", 0.3643, 0.2956, 0.2761], ["C", "2i", 0.3506, 0.8669, 0.4218], ["C", "2i", 0.3833, 0.1419, 0.719], ["C", "2i", 0.3994, 0.9837, 0.1425], ["C", "2i", 0.4301, 0.8994, 0.3189], ["C", "2i", 0.4637, 0.9943, 0.0509], ["C", "2i", 0.4563, 0.789, 0.4852], ["H", "2i", 0.0425, 0.9053, 0.6539], ["H", "2i", 0.1282, 0.6066, 0.8101], ["H", "2i", 0.0847, 0.63, 0.3966], ["H", "2i", -0.0198, 0.149, 0.0831], ["H", "2i", 0.1422, 0.6036, 0.5838], ["H", "2i", 0.0948, 0.8765, 0.2045], ["H", "2i", 0.1068, 0.5763, 0.1707], ["H", "2i", 0.1327, 0.2533, 0.6852], ["H", "2i", 0.2057, 0.9027, 0.4517], ["H", "2i", 0.2756, 0.316, 0.503], ["H", "2i", 0.3654, 0.4136, 0.8666], ["H", "2i", 0.3196, 0.115, 0.7984], ["H", "2i", 0.3569, 0.4046, 0.0559], ["H", "2i", 0.4078, 0.5659, 0.3069], ["H", "2i", 0.3955, 0.7664, 0.5656], ["H", "2i", 0.5067, 0.266, 0.2367], ["O", "2i", -0.003, 0.8689, 0.1042], ["O", "2i", 0.1564, 0.8611, 0.2626], ["N", "2i", 0.05, 0.7344, 0.9494]], "relaxed_in": "r²SCAN+rVV10", "starting_structure": "a measured one from the Crystallography Open Database"}, "ground_state": {"method": "r²SCAN+rVV10", "program": "dft", "energy_above_hull_meV_per_atom": 249, "magnetic_order": "none"}, "notes_on_the_results": {"notes": ["By Löwdin's projections, N's p orbital along the axis of Vzz holds 1.60 electrons, and the two across it 1.23 each on average. These counts move charge from anions to cations, so they compare only between sites with like neighbours, and to about 0.03 electron. In our tests such counts followed large changes of a gradient, but not always those of about 10%.", "Where the asymmetry is near 1, Vzz's sign and axis say little.", "The remaining notes are on the crystal's structure and ground state.", "Its volume ends 7% smaller than in the measured structure from which it began. The calculation leaves out thermal and zero-point expansion."]}, "run_times": {"this_property": ["r²SCAN+rVV10 single point with electric field gradients (78 atoms, 60 k-points): 25 s on 16 vCPUs (AMD EPYC).", "r²SCAN+rVV10 single point (78 atoms, 60 k-points): 38 s on 16 vCPUs (AMD EPYC).", "Together these used 17 vCPU-minutes."]}}